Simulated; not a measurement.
{"formula": "Ba3SrRhO6", "space_group": "R-3c", "property": "lattice thermal conductivity", "of": {"temperature_K": 600}, "method": {"name": "the phonons' Boltzmann equation with three-phonon, four-phonon and isotope scattering but none by electrons or spins, and wave-like tunnelling between branches, on forces from r²SCAN", "program": "The DFT code, phono3py 4.13 and FourPhonon 1.3, with our own scripts for the force constants", "known_error": "In our test of r²SCAN near 300 K on 7 crystals with such strongly damped phonons, it was typically a factor of 1.4 from the measured value, and mostly too low. None of those was a metal or a magnet, or held hydrogen."}, "notes": ["Ba and Sr are ordered here on sites with like surroundings, over which a real sample may mix them at random. The conductivity is the ordered model's. Scattering by disorder is left out, so the disordered alloy's may be several times lower, above all where it mixes unlike masses.", "The conductivity is a mean over directions, for the perfect lattice as it is at 0 K, whether or not that survives to this temperature.", "The force constants were fitted to the forces in 62 randomly displaced supercells, without the long-range forces of Born charges, which need a gap.", "In r²SCAN the crystal has no gap, or one of under 0.1 eV. Heat that electrons carry, which is most of a good metal's, is left out, and so is their scattering of phonons. In our test, InAs, InSb and black phosphorus, whose calculated gaps are under 0.1 eV, came within 13% of their measured conductivities. Cu, TiC and θ-TaN came within 15% of the lattice's part in published calculations that have that scattering, but W was 4 times as high. Al was about 2 to 3.5 times as high as published even without it. TiN, HfN, TaC and NbC, which were checked for their high values, were 4 to 9 times as high as published lattice parts.", "The strongest bonds set the cubic forces' share, which says little of a loosely held atom.", "The carriers' medians are weighted by the heat that each mode carries, and that of the free path needn't be the product of the other two. These medians follow whichever modes still carry the heat, so more scattering can raise them.", "Branches are counted from the lowest at each wavevector.", "The phonons' mesh has 375 wavevectors, and a listed mode's share of the heat is that of all its equivalent wavevectors together. The modes nearest Γ also stand for the longer waves that the mesh misses, so their shares, and those of the lowest frequencies, depend on the mesh.", "Tunnelling between branches is in the conductivity, and is left out of the shares of the heat and of the medians.", "The heat capacity and the diffusivity too are the vibrations' alone.", "The supercells' electrons are smeared by 0.2 eV, which weakens any anomaly that comes from the Fermi surface.", "Wavevectors q are in the reciprocal axes of the conventional cell.", "The remaining notes are on the crystal's structure and ground state.", "r²SCAN can choose the wrong magnetic order, or give one to a crystal that really has none."], "caution": "Some of these results are doubtful; see the notes after them.", "values": {"conductivity_W_per_m_K": 2.0, "conductivity_by_axis_W_per_m_K": {"a": 1.7, "b": 1.7, "c": 2.5}, "isotopically_pure_conductivity_W_per_m_K": 2.0, "conductivity_in_100_nm_grains_W_per_m_K": 1.7, "conductivity_by_axis_within_one_100_nm_grain_W_per_m_K": {"a": 1.5, "b": 1.5, "c": 2.2}, "frequency_below_which_heat_is_carried_in_100_nm_grains_cm-1": {"50%": 63, "90%": 199}, "percent_of_heat_by_the_lowest_three_branches_in_100_nm_grains": 58, "lattice_thermal_diffusivity_mm2_per_s": 0.83, "isochoric_heat_capacity_MJ_per_m3_K": 2.39, "heat_carriers": {"median_free_path_nm": 9.7, "median_speed_km_per_s": 2.5, "median_lifetime_ps": 4.0, "percent_of_heat_capacity_that_carries_half_the_heat": 1.1}, "frequency_below_which_heat_is_carried_cm-1": {"50%": 55, "90%": 164}, "percent_of_heat_by_frequency_cm-1": {"0 to 50": 45, "50 to 100": 30, "100 to 150": 12, "150 to 200": 4, "200 to 250": 1, "250 to 300": 1, "300 to 350": 1, "350 to 400": 2, "over 400": 3}, "percent_of_heat_by_branch": {"1": 20, "2": 22, "3": 22, "4": 4, "5": 2, "6": 1, "7 to 66": 30}, "modes_that_carry_the_most_heat": [{"branch": 3, "at": "q = (1/5, 0, 0)", "equivalent_wavevectors": 6, "frequency_cm-1": 36, "speed_km_per_s": 4.5, "lifetime_ps": 13, "percent_of_heat": 6.2}, {"branch": 1, "at": "q = (1/5, 0, 0)", "equivalent_wavevectors": 6, "frequency_cm-1": 19, "speed_km_per_s": 2.5, "lifetime_ps": 24, "percent_of_heat": 3.3}, {"branch": 3, "at": "q = (0, 0, 1/5)", "equivalent_wavevectors": 2, "frequency_cm-1": 29, "speed_km_per_s": 5.1, "lifetime_ps": 18, "percent_of_heat": 2.6}, {"branch": 2, "at": "q = (1/5, 0, 1/5)", "equivalent_wavevectors": 6, "frequency_cm-1": 27, "speed_km_per_s": 2.8, "lifetime_ps": 18, "percent_of_heat": 2.5}, {"branch": 3, "at": "q = (0, 1/5, 1/5)", "equivalent_wavevectors": 6, "frequency_cm-1": 45, "speed_km_per_s": 4.4, "lifetime_ps": 6.9, "percent_of_heat": 2.5}, {"branch": 2, "at": "q = (1/5, 0, 0)", "equivalent_wavevectors": 6, "frequency_cm-1": 21, "speed_km_per_s": 2.7, "lifetime_ps": 15, "percent_of_heat": 2.4}, {"branch": 2, "at": "q = (0, 1/5, 1/5)", "equivalent_wavevectors": 6, "frequency_cm-1": 27, "speed_km_per_s": 2.7, "lifetime_ps": 18, "percent_of_heat": 2.4}, {"branch": 3, "at": "q = (1/5, 0, 1/5)", "equivalent_wavevectors": 6, "frequency_cm-1": 44, "speed_km_per_s": 4.4, "lifetime_ps": 6.6, "percent_of_heat": 2.4}], "heat_capacity_weighted_anharmonic_linewidth_percent_of_frequency": 5.7, "cubic_forces_at_classical_thermal_displacements_percent_of_harmonic": 22, "four_phonon_percent_of_heat_carrying_phonons_scattering": 6, "tunnelling_percent_of_conductivity": 21}, "structure": {"cell": {"a": 10.25, "c": 12.113}, "sites": [["Ba", "18e", 0.3651, 0, 0.25], ["Sr", "6a", 0, 0, 0.25], ["Rh", "6b", 0, 0, 0], ["O", "36f", 0.02, 0.172, 0.4002]], "relaxed_in": "r²SCAN", "starting_structure": "a guess, made by putting other elements into another crystal's structure, and relaxing or resizing it with learned potentials"}, "ground_state": {"method": "r²SCAN", "program": "dft", "energy_above_hull_meV_per_atom": 0, "magnetic_order": "ferromagnetic", "kind_of_order_is_decided_in_this_method": false}, "notes_on_the_results": {"notes": ["The forces are those of the ferromagnetic state that was calculated, at 0 K. Its spins then have less symmetry than the crystal, so the fit averages the force constants over their domains, and misses the harmonic forces by 4.7%. Heat that the spins carry is left out, and so is their scattering of phonons. That scattering would lower the lattice's part, above all where the spins are disordered.", "The conductivity would be 6% higher without four-phonon scattering, and unchanged in the relaxation-time approximation.", "Our own correction for the longest sound waves, which phono3py's mesh samples poorly, gives 10% of the conductivity.", "The grains' walls are taken to scatter every phonon. The conductivity in grains includes 0.42 W/(m K) of tunnelling, which was calculated again with the walls' scattering added to the modes' widths. The values by axis within one grain include tunnelling.", "Tunnelling isn't calculated again for the mean values without four-phonon scattering and with one isotope of each element, but is held at 0.42 W/(m K).", "By the fitted force constants, the lowest optical mode at Γ is 79 cm⁻¹, with 56% of its kinetic energy on Ba and 36% on Sr; and the lowest mode of the waves that double the cell, at q = (1/2, 0, 1/2), is 55 cm⁻¹, moving the atoms mostly perpendicular to c, with 66% of its kinetic energy on Ba and 16% on Sr. A mode can be low because its atoms are heavy, so these shares needn't show which atom is held most loosely.", "At 600 K its phonons are strongly damped. Heat then also shifts their frequencies, which is left out, and can change the value by a third or more.", "A separate calculation of its harmonic spectrum, by frozen waves, found no imaginary mode at its own wavevectors.", "The remaining notes are on the crystal's structure and ground state.", "The magnetic order is undecided, since the lowest states are too close to rank with confidence.", "A distortion to a lower symmetry strains the crystal by up to 0.6% and shifts atoms by up to 0.04 Å, which is averaged out in the structure that is given.", "Without a U, the gap in r²SCAN of a compound with moments on an open d shell can be several times too narrow.", "The ground state leaves out spin–orbit coupling, which is strong on Rh, and can change or remove the moments, and with them the order and any gap."]}, "run_times": {"this_property": ["Drawing of randomly displaced supercells: 2 s on 4 vCPUs (AMD EPYC).", "r²SCAN single point, 68 runs (spin-polarised): from 67 s (66 atoms, 18 k-points) to 9.8 min (110 atoms, 36 k-points) on 16 vCPUs (AMD EPYC), summing to 3.2 h.", "phono3py and FourPhonon, phonon Boltzmann transport with three-phonon scattering and randomly sampled four-phonon processes, after a fit of force constants to given forces (22 atoms, 375 three-phonon q-points): 4.5 min on 16 vCPUs (AMD EPYC).", "Together these used 52 vCPU-hours."]}}